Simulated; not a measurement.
{"series": "W adatoms on faces of Mo", "what_changes": "the face", "about": "These values are gathered from the members' own records, and the series may have further members that aren't given here. A pair of members is compared in the methods that have both. The methods disagree on it if two put it in opposite orders, each by more than any stated margin, and it's otherwise too close to tell if one is within that margin. Signs are counted likewise. A percentage is null where the mean size is within the margin. Agreement between methods doesn't show that they're right.", "quantities": [{"quantity": "barrier for hopping, in the easiest direction, in eV", "methods_and_checks": ["Plane-wave PAW in the DFT code. Sites and paths were searched on a learned potential that was corrected to each member's first method, and were converged in every semilocal one, while any hybrid's values are single points. A barrier for hopping is the highest saddle on the lowest route that was found from the adatom's lowest site to a copy of it, less that site's energy. On flat faces, mostly of metals, r²SCAN+rVV10's barriers have a median error of 26% against 87 measurements, which misses our mark of 20%."], "members": [{"member": "Mo(100)", "note": "Its own record lists a doubt.", "PBEsol": 1.487, "r²SCAN+rVV10": 1.418, "RPBE": 1.514}, {"member": "Mo(110)", "r²SCAN+rVV10": 0.713, "PBEsol": 0.712, "RPBE": 0.677}, {"member": "Mo(211)", "note": "Its own record lists a doubt, and the adatom is only metastable on the surface. A rearranged structure has an adsorption energy of -7.21 eV in r²SCAN+rVV10.", "r²SCAN+rVV10": 0.651, "PBEsol": 0.664, "RPBE": 0.638}], "agreement": {"margin": 0.02, "all methods": {"on_each_member's_sign": {"agree": 3, "disagree": 0}, "on_each_pair's_order": {"agree": 3, "disagree": 0}}, "r²SCAN+rVV10 against PBEsol": {"on_each_member's_sign": {"agree": 3, "disagree": 0}, "on_each_pair's_order": {"agree": 3, "disagree": 0}, "mean_difference": -0.027, "mean_absolute_difference_as_percent_of_the_mean_size": 2.9, "mean_absolute_difference_in_changes_between_members_as_percent_of_their_mean_size": 8.5}, "RPBE against PBEsol": {"on_each_member's_sign": {"agree": 3, "disagree": 0}, "on_each_pair's_order": {"agree": 3, "disagree": 0}, "mean_difference": -0.0113, "mean_absolute_difference_as_percent_of_the_mean_size": 3.1, "mean_absolute_difference_in_changes_between_members_as_percent_of_their_mean_size": 7.5}}}, {"quantity": "barrier for exchange with a surface atom, in eV", "methods_and_checks": ["Plane-wave PAW in the DFT code. Sites and paths were searched on a learned potential that was corrected to each member's first method, and were converged in every semilocal one, while any hybrid's values are single points. In an exchange the adatom takes a surface atom's place, and that atom becomes the adatom. On flat faces, mostly of metals, r²SCAN+rVV10's barriers have a median error of 26% against 87 measurements, which misses our mark of 20%."], "members": [{"member": "Mo(100)", "note": "Its own record lists a doubt.", "PBEsol": 1.515, "r²SCAN+rVV10": 1.505, "RPBE": 1.525}, {"member": "Mo(211)", "note": "Its own record lists a doubt, and the adatom is only metastable on the surface. A rearranged structure has an adsorption energy of -7.21 eV in r²SCAN+rVV10.", "r²SCAN+rVV10": 1.263, "PBEsol": 1.215, "RPBE": 1.115}], "agreement": {"margin": 0.02, "all methods": {"on_each_member's_sign": {"agree": 2, "disagree": 0}, "on_each_pair's_order": {"agree": 1, "disagree": 0}}, "r²SCAN+rVV10 against PBEsol": {"on_each_member's_sign": {"agree": 2, "disagree": 0}, "on_each_pair's_order": {"agree": 1, "disagree": 0}, "mean_difference": 0.019, "mean_absolute_difference_as_percent_of_the_mean_size": 2.1, "mean_absolute_difference_in_changes_between_members_as_percent_of_their_mean_size": 19.3}, "RPBE against PBEsol": {"on_each_member's_sign": {"agree": 2, "disagree": 0}, "on_each_pair's_order": {"agree": 1, "disagree": 0}, "mean_difference": -0.045, "mean_absolute_difference_as_percent_of_the_mean_size": 4.0, "mean_absolute_difference_in_changes_between_members_as_percent_of_their_mean_size": 36.7}}}, {"quantity": "adsorption energy, in eV", "methods_and_checks": ["Plane-wave PAW in the DFT code. Sites and paths were searched on a learned potential that was corrected to each member's first method, and were converged in every semilocal one, while any hybrid's values are single points. An adsorption energy is from the clean slab and the free atom, and is negative where the atom binds. Against 26 measured adsorption energies of metal atoms, nearly all on metals, r²SCAN+rVV10's median error is 26% (0.53 eV; always guessing the measured median gives 15%), and it binds too strongly in 21. That misses our mark of 10%."], "members": [{"member": "Mo(100)", "note": "Its own record lists a doubt.", "PBEsol": -8.495, "r²SCAN+rVV10": -7.366, "RPBE": -7.008}, {"member": "Mo(110)", "r²SCAN+rVV10": -6.472, "PBEsol": -7.308, "RPBE": -6.059}, {"member": "Mo(211)", "note": "Its own record lists a doubt, and the adatom is only metastable on the surface. A rearranged structure has an adsorption energy of -7.21 eV in r²SCAN+rVV10.", "r²SCAN+rVV10": -6.768, "PBEsol": -7.714, "RPBE": -6.305}], "agreement": {"margin": 0.02, "all methods": {"on_each_member's_sign": {"agree": 3, "disagree": 0}, "on_each_pair's_order": {"agree": 3, "disagree": 0}}, "r²SCAN+rVV10 against PBEsol": {"on_each_member's_sign": {"agree": 3, "disagree": 0}, "on_each_pair's_order": {"agree": 3, "disagree": 0}, "mean_difference": 0.97, "mean_absolute_difference_as_percent_of_the_mean_size": 12.4, "mean_absolute_difference_in_changes_between_members_as_percent_of_their_mean_size": 24.7}, "RPBE against PBEsol": {"on_each_member's_sign": {"agree": 3, "disagree": 0}, "on_each_pair's_order": {"agree": 3, "disagree": 0}, "mean_difference": 1.38, "mean_absolute_difference_as_percent_of_the_mean_size": 17.6, "mean_absolute_difference_in_changes_between_members_as_percent_of_their_mean_size": 20.1}}}]}